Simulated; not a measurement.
{"step": "Co(acac)2* → Co(acac)* + acac*", "covered_by": "H*, 16 in the cell, or 10.2 a nm²", "abbreviations": {"acac": "acetylacetonate, C5H7O2"}, "face": "CoSi(100)", "about": "Part of a network of reactions for the thermal atomic layer deposition of CoSi on itself. The slab was cut from the crystal at rev-vdW-DF2's lattice (a = 4.419 Å), and is 7.5 Å thick, with its lowest 50% of atoms held and Co and Si outermost. In rev-vdW-DF2 it had the lowest surface energy, by only 1 to 3%, of 29 endings of 6 low-index faces that aren't polar, each in its smallest cell, at chemical potentials midway between those of the film's equilibria with its two neighbouring solids. In rev-vdW-DF2's tests of this slab with Cl, CO and an adatom, a finer k-mesh than the energies' moved an energy of adsorption by up to 0.008 eV (0.5%), a wider cell (where the site was the same) by 0.005 eV (0.3%), and more held layers by 0.01 eV (0.7%), where the percentages are of those energies' mean size. The clean slab has no moment in rev-vdW-DF2, but r²SCAN+rVV10 has a magnetic state that is 20 meV an atom lower, which isn't used.", "method": "Plane-wave PAW DFT in our DFT code. rev-vdW-DF2 made the structures and vibrations, from starts that learned potentials proposed, and r²SCAN+rVV10, optB88-vdW and RPBE are single points on those structures. optB88-vdW is close kin to rev-vdW-DF2, so their agreement shows little. RPBE has no dispersion, so it binds large fragments too weakly, to the slab and to each other. A star marks what is adsorbed. Energies are electronic, with no zero-point energy unless they say so. PET-MAD ran with D3 dispersion. The slab is Co64Si64, with its lowest 64 atoms held, in a cell of 1.56 nm² by 27.5 Å, with a dipole correction. Its k-mesh is 2×2 shifted for structures and 2×2 shifted for energies, which are extrapolated from a Gaussian smearing of 0.2 eV. Each energy had a search for lower electronic states. rev-vdW-DF2's also tested for a magnet, and the other methods have spin only where it found one. In a bond or a structure the slab's atoms are marked (s) and the layer's (l), and z is from the slab's highest atom under the layer alone. Atoms count as bonded within 1.22 times the sum of their covalent radii plus 0.1 Å, and hollows of different stacking aren't told apart. Wavenumbers are with the slab held still, so by the reduced mass the stretch of a bond to one of its atoms is too low, by up to about half where that atom is much the lighter. The layer is held still too, so the stretch of a heavy atom's bond to one of its light atoms can be several times too low. The layer's copies are spectators, and whatever the equation names is added to them. Every structure has that same count, which stay whole on the slab but are arranged anew, and its energy is taken against the layer alone, as its own search arranged it, which needn't be the lowest way. What is added can squeeze the spectators into the rest of a small cell, which can cost more than on a wide face at this coverage. Only a metal atom that is added, bare or in a complex, may bond to spectators, and not if one of its ligands is their like. Any other bond to one counts as another species, and so as another step. Whether such a layer would form, or last at a process's temperature, isn't tested here. Each reactant and product is at its lowest found, in a cell of its own with the whole layer. But Co(acac)2* was sought by landing the free molecule, so a lower form may lie behind a barrier. A path may pass through such a form, and the values still count from the given one.", "the_layer_alone_in_rev-vdW-DF2": {"copies_by_their_bonds": {"H to 1 Co": 8, "H to 1 Co and 1 Si": 8}}, "search": "The learned potential PET-MAD began 32 scans, tried tops in 48 further arrangements of the spectators, and refined the lowest. DFT tried 3 of its lowest paths, and a lower one may exist. Moves between sites, of the spectators too, are taken to be faster than the step.", "known_errors": ["Against 15 barriers of small molecules on Ru, Rh, Ir and NiAl, derived from measurements (three are those of functionals that match molecular beams, one of them RPBE), the mean absolute error was 0.41 eV (46% of the mean size) in rev-vdW-DF2, 0.50 (55%) in r²SCAN+rVV10, 0.35 (39%) in optB88-vdW and 0.16 (18%) in RPBE. On average rev-vdW-DF2 put the 7 from the gas 0.56 eV (77%) too low, the 5 splittings on the surface 0.29 eV (31%) too low and the 3 recombinations 0.28 eV (22%) too high. In rev-vdW-DF2, 29 differences between them of over 0.2 eV (0.87 on average) were 58% off, and 86% had the right sign. So rev-vdW-DF2 missed our pass mark (0.2 eV and 25%, with differences under 50% off and 85% right in sign). RPBE met it. Trends between faces are barely tested. No measured case had a halogen, a precursor or a large ligand, or was on Mo or a silicide.", "In all 26 whole reactions that were checked against tabulated enthalpies (of metal halides, carbonyls and RuO₄), all four methods put the way from the gaseous precursor to the film too far uphill, by a mean 1.6 to 1.9 eV a molecule (47% to 57% of the mean size). Their spread doesn't show this error, and how it's shared among the steps is unknown.", "That check is of clean faces. Among spectators only two values were checked, water's binding among O on Ru and CO's barrier to burning among O on Rh (with 0.44 of a layer, against the measured 0.5), and the mean absolute error was 0.18 eV (20% of the mean size) in rev-vdW-DF2, 0.33 (37%) in r²SCAN+rVV10, 0.18 (21%) in optB88-vdW and 0.27 (30%) in RPBE. These are too few for a pass.", "A lower arrangement may exist. A fragment that is no step's reactant has seldom had such a start.", "Of 161 random states and tops on covered faces, a search twice as long from another seed found one lower by over 0.1 eV for 29 (18%), by 1.12 eV at most, and only a higher one for 25. It found one for 1 of the 2 that had none.", "In 14 random cases with no spin in the narrower cells, VASP's r²SCAN+rVV10 gave the saddles' heights over their two ends within 0.008 eV of this program's on average (1.0% of their mean size), and 0.04 eV at worst."], "outcome": "The top is a saddle that was converged on DFT's forces, with a negative curvature along its mode. DFT relaxations from its two sides gave the structures before and after it. Those could stop at 0.05 eV/Å, so either may be a shelf and no true minimum. It's the highest point of a path of several stages, not all of which DFT followed.", "top_above_the_reactants_eV": {"covered": {"rev-vdW-DF2": 1.57, "r²SCAN+rVV10": 1.86, "optB88-vdW": 1.64, "RPBE": 1.27, "range": "0.59 eV, 37% of their mean size (0.29 eV without RPBE)"}, "clean": {"optB88-vdW": 0.79, "RPBE": 0.57}}, "top_above_the_free_molecule_eV": {"covered": {"rev-vdW-DF2": -0.09, "optB88-vdW": -0.12, "RPBE": 2.45, "range": "2.57 eV, 290% of their mean size (0.03 eV without RPBE)", "signs": "differ, but only by RPBE's"}, "clean": {"rev-vdW-DF2": -2.13, "optB88-vdW": -2.23, "RPBE": 0.34}}, "rise_of_the_top_from_the_clean_face_eV": {"rev-vdW-DF2": 2.05, "optB88-vdW": 2.12, "RPBE": 2.11, "signs": "agree"}, "entrance": "PET-MAD pressed the molecule through the layer onto the slab and lifted it off in several ways, and DFT relaxed only the highest point of the lowest one or two, with the height of its centre held and springs that keep its bonds from stretching far, which can raise it. A point whose layer then moved by over 0.8 Å is passed over, so the easiest way in may be lower. It lay 3.1 Å from the slab, and at -0.43 eV against the free molecule in rev-vdW-DF2. So no clear barrier over the gas was seen, but the potential may hide one further in. The layer moved by up to 0.3 Å in that relaxation, so a point further in may lie higher.", "rates": {"about": "By transition-state theory, at kT/h over the highest in free energy of the top and the two sides, with no tunnelling, diffusion or count of equivalent paths. Where two fragments meet, a constant is per site, and is to be multiplied by both coverages. The adsorbate's atoms vibrate harmonically on a rigid slab, with imaginary modes and those under 50 cm⁻¹ raised to that, which understates the entropy of what is loosely bound. They leave out the layer's own vibrations and the entropy of its arrangements. The products apart have no energy here, so no rise to them is counted.", "°C": [200, 300, 400], "forward": {"rev-vdW-DF2_zero_point_change_to_the_top_eV": -0.1, "rev-vdW-DF2_prefactor_over_the_top_at_300_°C_per_s": "1.4e+14", "log10_rate_constant_per_s": {"rev-vdW-DF2": [-1.7, 1.2, 3.2], "r²SCAN+rVV10": [-4.7, -1.3, 1.0], "optB88-vdW": [-2.4, 0.6, 2.7], "RPBE": [1.5, 3.8, 5.4], "range": [6.2, 5.1, 4.4], "range_without_RPBE": [3.0, 2.5, 2.2]}}, "from_the_gas": {"about": "Of an ideal gas that is trapped at every collision, and then either leaves or takes this step, on 15 sites a nm². It assumes a free way to where the path begins, which may be a ready hole in the layer, so the real chance may be orders of magnitude lower.", "collisions_per_site_and_s_at_10_Pa": [5000.0, 4600.0, 4200.0], "log10_chance_per_collision_if_the_way_in_is_free": {"rev-vdW-DF2": [-5.0, -5.0, -5.1], "optB88-vdW": [-4.6, -4.8, -4.8], "RPBE": [-32.0, -27.3, -24.0], "range": [27.4, 22.5, 19.2], "range_without_RPBE": [0.4, 0.2, 0.3]}}}, "in_rev-vdW-DF2": {"apart": {"Co(acac)2*": "Co to 1 Si; O to 1 Co; C to 1 Co"}, "along_the_path": {"before": {"eV_against_the_top_on_the_structures_mesh": -0.6, "parting_Co1–O7_Å": 1.9, "bonded": "Co to 1 Co and 2 Si; O to 1 Co; C to 1 Co"}, "top": {"eV_against_the_top_on_the_structures_mesh": 0.0, "parting_Co1–O7_Å": 2.38, "bonded": "Co to 1 Co and 2 Si; O to 1 Si; O to 1 Co; C to 1 Co"}, "after": {"eV_against_the_top_on_the_structures_mesh": -0.58, "parting_Co1–O7_Å": 3.59, "bonded": "Co to 2 Co and 2 Si; O to 1 Si; O to 1 Co; C to 1 Co"}}, "at_the_top": {"bonds_to_the_slab_Å": {"Co1–Si(s)": [2.19, 2.39], "Co1–Co(s)": [2.65], "O7–Si(s)": [2.22], "O15–Co(s)": [2.02], "C22–Co(s)": [2.3]}, "own_bonds_Å": {"C2–C6": 1.5, "C6–O7": 1.31, "C6–C8": 1.38, "C8–C10": 1.43, "C10–C11": 1.51, "C10–O15": 1.26, "C16–C20": 1.5, "Co1–O21": 2.02, "C20–O21": 1.26, "C20–C22": 1.46, "C22–C24": 1.45, "C24–C25": 1.51, "Co1–O29": 2.03, "C24–O29": 1.26}, "bader_charge_e": -0.82, "bader_charges_e": {"Co1": 0.38, "C2": 0.01, "C6": 0.68, "O7": -1.18, "C8": -0.05, "C10": 0.83, "C11": -0.0, "O15": -1.13, "C16": 0.0, "C20": 0.82, "O21": -1.11, "C22": -0.17, "C24": 0.82, "C25": 0.01, "O29": -1.1}, "work_function_eV": {"the_layer_alone": 4.95, "with_it": 3.81}, "moment_of_the_cell_μB": 1.27, "wavenumbers_cm-1": "148i 44 65 73 75 77 84 101 103 111 122 131 133 138 150 165 171 184 192 213 223 229 234 252 308 365 389 399 434 503 528 539 550 617 619 639 654 783 803 890 903 916 922 975 982 988 993 995 1003 1005 1012 1146 1169 1215 1222 1323 1332 1335 1343 1353 1356 1400 1406 1408 1413 1414 1419 1426 1431 1473 1494 1530 1565 2927 2932 2932 2939 2986 2986 2995 3003 3030 3039 3043 3049 3058 3092", "to_the_nearest_spectators_Å": ["O21–H(l) 2.38", "H12–H(l) 2.38", "H19–H(l) 2.56"], "structure_Å": "Co1 0.00 0.00 1.37; C2 -2.65 1.97 3.95; H3 -2.59 2.42 4.95; H4 -2.68 0.87 4.04; H5 -3.59 2.27 3.46; C6 -1.50 2.36 3.06; O7 -1.49 1.78 1.88; C8 -0.55 3.27 3.47; H9 -0.69 3.73 4.45; C10 0.65 3.62 2.78; C11 1.54 4.64 3.44; H12 2.55 4.62 3.01; H13 1.58 4.49 4.53; H14 1.12 5.65 3.27; O15 1.05 3.17 1.67; C16 2.13 -3.33 3.10; H17 2.64 -3.18 4.07; H18 2.81 -3.89 2.44; H19 1.21 -3.91 3.25; C20 1.81 -1.99 2.49; O21 0.60 -1.69 2.28; C22 2.92 -1.07 2.24; H23 3.88 -1.43 2.62; C24 2.59 0.28 2.67; C25 3.66 1.12 3.31; H26 3.45 2.19 3.14; H27 4.65 0.87 2.92; H28 3.66 0.94 4.40; O29 1.42 0.76 2.59; Si(s) -1.04 0.56 -0.71; Si(s) 1.57 -0.06 -0.16; Co(s) 0.55 2.18 -0.02; Si(s) -1.60 3.01 0.04; Co(s) 3.66 -1.11 0.07; H(l) -0.21 -3.63 1.17; H(l) 3.91 4.15 1.12; H(l) 0.91 -5.27 1.11"}}, "notes": ["Each method takes the free molecule at its own lowest spin, with 1 unpaired electron in rev-vdW-DF2, but 3 in r²SCAN+rVV10. On the surface they all began from rev-vdW-DF2's spin, so one that favours another may bind it too weakly, by up to several tenths of an eV.", "On the clean face, the reactants are still whole on both sides of the saddle, so it only changes how they're bound.", "In RPBE the reactant lies above the free molecule at this structure, so barriers and rates from that state mean little there."], "doubts": ["Some of these results are doubtful; see the notes after them."], "notes_on_the_results": {"doubts": ["The top has a moment, but r²SCAN+rVV10 would make the whole slab a magnet. So that method ran without spin, and its energy includes rev-vdW-DF2's change with spin, of -0.13 eV.", "The clean face's top has a force of 0.52 eV/Å in the run that gave its energy.", "The clean face's top has a moment, but r²SCAN+rVV10 would make the whole slab a magnet. So that method ran without spin, and its energy includes rev-vdW-DF2's change with spin, of -0.28 eV."]}, "run_times": ["a search for a fragment's layers with the learned potential PET-MAD (165 atoms): 6,448 s on 16 vCPUs (Intel Xeon).", "anneals by molecular dynamics, and relaxations with a learned potential, and not DFT (144 atoms): 47 s on one shared H100.", "relaxations with a learned potential, and not DFT (144 atoms): 1 s on one shared H100.", "rev-vdW-DF2 relaxation of a slab in our DFT code, 4 runs (144 atoms): 123 to 362 s each on 16 vCPUs (AMD EPYC, Intel Xeon).", "rev-vdW-DF2 single point on a slab in our DFT code, with a search for lower electronic states, 5 runs (144 to 173 atoms): 45 to 1,797 s each on 16 vCPUs (AMD EPYC, Intel Xeon).", "a search for a fragment's poses with the learned potential PET-MAD (157 atoms): 4,146 s on 16 vCPUs (AMD EPYC).", "a search for a step's saddles with the learned potential PET-MAD, 2 runs (157 to 173 atoms): 4,240 to 5,748 s each on 16 vCPUs (AMD EPYC, Intel Xeon).", "a search for a fragment's poses among spectators with the learned potential PET-MAD (173 atoms): 4,071 s on 16 vCPUs (Intel Xeon).", "rev-vdW-DF2 search for a saddle and its ends in our DFT code, with the learned potential PET-MAD choosing the steps (173 atoms): 11,539 s on 16 vCPUs (Intel Xeon).", "r²SCAN+rVV10 single point on a slab in our DFT code, with a search for lower electronic states, 2 runs (144 to 173 atoms): 218 to 601 s each on 16 vCPUs (AMD EPYC, Intel Xeon).", "optB88-vdW single point on a slab in our DFT code, with a search for lower electronic states, 2 runs (144 to 173 atoms): 55 to 1,319 s each on 16 vCPUs (AMD EPYC, Intel Xeon).", "RPBE single point on a slab in our DFT code, with a search for lower electronic states, 2 runs (144 to 173 atoms): 41 to 1,210 s each on 16 vCPUs (AMD EPYC, Intel Xeon).", "rev-vdW-DF2 force constants of an adsorbate by finite differences in our DFT code, 5 runs (173 atoms): 2,653 to 7,377 s each on 16 vCPUs (Intel Xeon)."]}